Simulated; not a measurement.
{"formula": "VSe", "space_group": "P6_3/mmc", "property": "vacancy", "of": {"defect": "Se vacancy", "charge": 0}, "method": {"name": "r²SCAN supercell, relaxed in a fixed cell", "program": "dft", "known_error": "In 25 pure metals the vacancy's energy was 0.3 eV from the measured one on average and up to 1.1 eV off, and five vacancies other than O's in compounds with a gap were 0.2 to 1.1 eV too low; no alloy or metallic compound was checked, and of magnetic compounds only two oxides, whose O vacancies were 0.3 and 0.9 eV too high."}, "notes": ["It is in an antiferromagnetic supercell of 64 atoms that repeats every 11.6 Å.", "In the compound the chemical potential of Se is at most its element's, and wherever it is lower, the vacancy costs less by as much.", "Only the neutral defect was calculated, though in a crystal with a gap a charged one may cost less.", "The remaining notes are on the crystal's structure and ground state.", "A non-collinear magnetic order, of which none was calculated, may be lower.", "r²SCAN can choose the wrong magnetic order, or give one to a crystal that really has none."], "caution": "The crystal's structure or ground state is in some doubt; see the notes after the results.", "values": {"formation_energy_with_its_atom_put_in_its_element_eV": 4.37, "the_same_with_no_atom_moved_eV": 4.46, "element_as": "trigonal Se (space group P3_121)", "change_of_net_moment_muB": 0.0}, "structure": {"cell": {"a": 3.75, "c": 6.049}, "sites": [["V", "2a", 0, 0, 0], ["Se", "2c", "1/3", "2/3", 0.25]], "relaxed_in": "r²SCAN", "starting_structure": "a measured one from the Crystallography Open Database"}, "ground_state": {"method": "r²SCAN", "program": "dft", "energy_above_hull_meV_per_atom": 0, "magnetic_order": "antiferromagnetic"}, "notes_on_the_results": {"notes": ["Relaxing moves the nearest atoms: 6 V by 0.09 Å inwards on average.", "The crystal's gap in r²SCAN is 1.32 eV, and the vacancy leaves no level deep in it, and no free electrons or holes. Its empty levels lie down to about 0.1 eV under the conduction band, and its filled levels lie in the valence band or near it, so any electrons that it frees lie that low, which doesn't rule out a deep donor.", "A learned potential (PET-OMat) gave DFT its first guess. It also pushed the atoms around this vacancy to look for other minima, and the lowest that it reached in that way led DFT to the form that counts. Such a search can miss a still lower one.", "The remaining notes are on the crystal's structure and ground state.", "Its volume ends 11% larger than in the measured structure from which it began, which is beyond the usual error.", "In its magnetic order, a distortion strains the crystal by up to 0.9% and shifts atoms by up to 0.08 Å, which is averaged out in the structure that is given.", "Without a U, the gap in r²SCAN of a compound with moments on an open d shell can be several times too narrow."]}, "run_times": {"this_property": ["The learned potential PET-OMat, relaxations of a supercell with a vacancy (63 atoms, 1 defect position): 36 s on 16 vCPUs (AMD EPYC).", "r²SCAN relaxation in a fixed cell, 2 runs (8 k-points, spin-polarised): 2.2 min (64 atoms, 5 steps) and 8.2 min (63 atoms, 11 steps) on 16 vCPUs (AMD EPYC).", "r²SCAN single point, 2 runs (16 atoms, spin-polarised): 17 s (32 k-points) and 24 s (64 k-points) on 4 vCPUs (AMD EPYC).", "r²SCAN single point, 2 runs (63 atoms, spin-polarised): 91 s (8 k-points) and 2.3 min (16 k-points) on 16 vCPUs (AMD EPYC).", "Together these used 4.0 vCPU-hours.", "Its runs, timed or not, include those on the perfect crystal, but not any shared ones behind its element's energy."]}}